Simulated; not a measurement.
{"formula": "Hf2Pd2Sn", "space_group": "P4/mbm", "property": "Mössbauer parameters", "of": {"nucleus": "119Sn"}, "method": {"name": "r²SCAN", "program": "dft", "known_error": "In our tests its isomer shifts missed 27 measured ones by 0.12 mm/s on average, and its splittings were typically a quarter off, and too large for tin(II)."}, "notes": ["The parameters are for atoms at rest. Velocities are for the γ ray of 23.87 keV. The splitting has the sign of eQVzz, for the excited level's tabulated quadrupole moment Q of −132 mb (Stone, IAEA, INDC(NDS)-0833, 2021).", "The isomer shift is against CaSnO₃ or SnO₂, from the density at the nucleus by a straight line that is fitted to the measured shifts of 27 sites. How well it ranks similar crystals hasn't been tested.", "Spin–orbit coupling is left out, which can move the gradients at and beside Hf and Sn. In our tests it moved some heavy elements' by next to nothing, and Bi's in Bi₂Se₃ by over half."], "values": {"sites": {"Sn": {"isomer_shift_mm_per_s": 1.57, "quadrupole_splitting_mm_per_s": -0.62, "Vzz_1e21_V_per_m2": 7.42, "asymmetry": 0, "Vzz_axis": "along c"}}}, "structure": {"cell": {"a": 7.413, "c": 3.446}, "sites": [["Hf", "4g", 0.1681, 0.6681, 0], ["Pd", "4h", 0.3706, 0.8706, 0.5], ["Sn", "2b", 0, 0, 0.5]], "relaxed_in": "r²SCAN", "starting_structure": "a calculated one from the Alexandria database"}, "ground_state": {"method": "r²SCAN", "program": "dft", "energy_above_hull_meV_per_atom": 65, "magnetic_order": "none"}, "notes_on_the_results": {"notes": ["By Löwdin's projections, Sn's valence shell holds 1.34 s and 3.04 p electrons, of which the p orbital along the axis of Vzz holds 0.93 electrons, and the two across it 1.06 each on average. These counts move charge from anions to cations, so they compare only between sites with like neighbours, and to about 0.03 electron. In our tests an imbalance of under 0.2 electron followed the gradient poorly. In a few test crystals an s electron was worth about +3.6 mm/s of shift, and a p electron −0.4.", "The remaining notes are on the crystal's structure and ground state.", "Another structure of this formula, one built by analogy in space group P4_2/mnm, lies 28 meV per atom below the crystal."]}, "run_times": {"this_property": ["r²SCAN single point with electric field gradients (10 atoms, 2,106 k-points): 17 s on 16 vCPUs (AMD EPYC).", "r²SCAN single point with electric field gradients (10 atoms, 980 k-points): 69 s on 4 vCPUs (Intel Xeon).", "r²SCAN single point (10 atoms, 448 k-points): 52 s on 4 vCPUs (Intel Xeon).", "Together these used 13 vCPU-minutes."]}}